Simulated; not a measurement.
{"material": "amorphous Zr₃₇La₃₆Hf₂₇ oxynitride with 10% N", "nominal_atomic_percent": {"Hf": 9.88, "La": 13.17, "N": 6.34, "O": 57.07, "Zr": 13.54}, "how_its_cells_were_made": "The learned potential PET-MAD-S 1.6 cooled 6 melts of about 101 atoms (starting temperature 4300 to 4500 K) at 95 to 290 K/ps, with its pressure corrected to DFT's, to 45% of their starting temperature, and then to 300 K in a few ps. VASP, in r²SCAN+rVV10 without spin, then relaxed each glass's atoms and volume at 0 K. Springs kept the hot anions from pairing. So fast a quench leaves more disorder than a real glass has, and the composition may really crystallise or unmix.", "cells": 5, "density": {"method": "The volume that VASP's r²SCAN+rVV10 gave after the learned potential's quench.", "known_error": "It was 4% from the measured density (root mean square) in 45 oxide glasses and dense films.", "g_per_cm3": 6.73}, "thermal_conductivity": {"method": "Calculated by the harmonic theory of Allen and Feldman, in r²SCAN+rVV10 without spin, by our plane-wave PAW DFT code. That relaxed each cell's atoms again at its volume, to 0.003 eV/Å, and found its force constants by perturbation theory, at 500 eV and Γ. They were interpolated to 4×4×4 wavevectors, with the long-ranged forces of the Born charges. A mode's diffusivity sums its couplings to the others by the heat flux, and we gave that sum's delta function a Gaussian's standard deviation of 0.98 to 1 meV, which is four spacings of the lower half of the modes. The modes have Bose–Einstein statistics, and the structure is frozen at every temperature. Anharmonicity, the long free paths of sound waves, any electrons' heat and a film's interfaces are left out.", "known_error": "It usually reads low, and it failed its check on films. For about 55 bulk oxide glasses at room temperature, it gave a median 0.8 of the measured value, and 0.65 to 1.1 for eight in ten. About a quarter of those were measured as diffusivities, which we multiplied by our own heat capacities. For 19 oxide and nitride films the median was 0.8 too, but that range was 0.5 to 1.6, and it predicted the changes between one laboratory's films no better than assuming none. In–Zn and In–Ga–Zn oxides read 0.45 to 0.75, and no oxide of Hf or Zr could be checked. Other temperatures are nearly unchecked, and the cold values can be much lower still, as Si₃N₄'s was at 100 K.", "numerical_tests": "In tests on three to fourteen oxide cells each, other k-points, a higher cutoff or HSE06 moved the value at 300 K by under 2%. Twice the atoms moved Al₂O₃'s by 2%, and SiO₂'s by −1 ± 8%. VASP's force constants, with our own sum, agreed within 3% in two cells.", "cautions": ["Some of these results are doubtful; see the notes after them."], "at_300_k_w_per_m_k": 0.776, "its_standard_error_over_the_cells": 0.01, "by_cell_at_300_k_w_per_m_k": {"1": 0.739, "2": 0.817, "3": 0.791, "4": 0.783, "5": 0.751}, "thermal_diffusivity_at_300_k_mm2_per_s": 0.341, "by_temperature_w_per_m_k": {"100 K": 0.405, "150 K": 0.55, "200 K": 0.654, "250 K": 0.727, "300 K": 0.776, "400 K": 0.837, "500 K": 0.869, "600 K": 0.889}, "notes_on_the_results": {"cautions": ["In cell 3, the Bragg reflections are near or over our limit for a glass, so there may be some crystalline order."]}}, "minimum_thermal_conductivity": {"method": "Cahill and Pohl's formula, for comparison, with the speeds of sound from Voigt's averages of VASP's r²SCAN+rVV10 elastic constants. For those a learned potential proposed how the ions follow a strain.", "known_error": "For about 75 oxides and nitrides, the value at 300 K was a median 1.0 times the measured one, and 0.7 to 1.6 for eight in ten. Such cells' Young's moduli average about a fifth under the measured ones, so the speeds are probably a tenth low.", "longitudinal_and_transverse_speeds_km_per_s": [4.88, 2.49], "at_300_k_w_per_m_k": 0.84, "at_high_temperature_w_per_m_k": 0.93}, "thermodynamics": {"method": "Our harmonic sums over the same r²SCAN+rVV10 modes of our DFT code, at constant volume.", "known_error": "They weren't checked against measurements. They leave out anharmonicity, expansion, the glass transition and the configurational entropy.", "heat_capacity_j_per_g_k": {"100 K": 0.151, "150 K": 0.221, "200 K": 0.274, "250 K": 0.312, "300 K": 0.338, "400 K": 0.371, "500 K": 0.389, "600 K": 0.4}, "vibrational_entropy_at_300_k_j_per_k_and_mole_of_atoms": 22.0, "zero_point_energy_mev_per_atom": 61.3}, "vibrations": {"method": "Our sums over the same harmonic r²SCAN+rVV10 modes and Allen–Feldman diffusivities of our DFT code, with the cells pooled. A participation ratio is 1 where all atoms share a mode's energy equally.", "known_error": "They weren't checked against measurements. In four cells of various glasses, VASP's wavenumbers agreed within about 5 cm⁻¹ (root mean square). So small a cell describes the lowest band poorly, and overstates a localised mode's participation ratio.", "columns": ["per cent of the modes", "their mean diffusivity in mm²/s", "per cent of the conductivity at 300 K", "their mean participation ratio at Γ", "per cent of the infrared intensity at Γ, by the Born charges of every cell"], "by_wavenumber_per_cm": {"0 to 50": [2.2, 0.79, 6.3, 0.19, 0.2], "50 to 100": [9.2, 0.479, 16.1, 0.23, 1.2], "100 to 150": [11.2, 0.397, 15.9, 0.29, 2.4], "150 to 200": [9.7, 0.342, 11.6, 0.37, 5.5], "200 to 250": [8.7, 0.28, 8.2, 0.38, 7.2], "250 to 300": [8.2, 0.268, 7.1, 0.38, 12.5], "300 to 350": [7.8, 0.297, 7.1, 0.35, 16.7], "350 to 400": [7.6, 0.314, 6.8, 0.34, 15.0], "400 to 450": [7.3, 0.3, 5.8, 0.33, 12.8], "450 to 500": [6.9, 0.297, 5.0, 0.29, 8.2], "500 to 550": [6.0, 0.278, 3.8, 0.29, 7.7], "550 to 600": [4.5, 0.292, 2.7, 0.28, 4.5], "600 to 650": [3.1, 0.273, 1.6, 0.25, 2.0], "650 to 700": [3.1, 0.236, 1.2, 0.22, 1.7], "700 to 750": [2.6, 0.152, 0.6, 0.15, 1.3], "750 to 800": [1.3, 0.087, 0.1, 0.08, 0.9], "800 to 850": [0.5, 0.023, 0.0, 0.03, 0.2]}}, "dielectric_response": {"method": "Perturbation theory in r²SCAN+rVV10 by our DFT code, on a shifted 2×2×2 mesh, with the ions' part from the harmonic modes at Γ. One soft mode can dominate that part in a cell, so these are medians over every cell.", "known_error": "These weren't themselves checked against measurements. In 356 oxide cells both constants were a median 2% above those of a method in VASP, whose static constant erred by about 25% against measured oxides. That one was 1.6 to 1.8 times too high for five of nine films with much La or Zr, and only 0.4 to 0.6 of the four highest measured constants, those of Nb₂O₅, SrTa₂O₆, LaLuO₃ and a bismuth borate.", "electronic_dielectric_constant": 4.62, "static_dielectric_constant": 23.2, "mean_born_charges_e": {"Hf": 4.72, "La": 4.26, "N": -3.23, "O": -2.61, "Zr": 4.89}}, "notes_on_the_results": {"remarks": ["1 of the 6 melts showed Bragg peaks at first, and ended amorphous only when cooled again, faster.", "One melt gave no relaxation. The relaxation stalled."]}, "run_times": ["r²SCAN+rVV10 relaxation, perturbation theory with a field and Allen–Feldman sums in our DFT code, 5 runs (99 to 101 atoms): 662 to 817 s each on 16 vCPUs (AMD EPYC)."]}